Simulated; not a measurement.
{"formula": "YAl2", "space_group": "P6_3/mmc", "property": "optical response and colour of a metal", "method": {"name": "r²SCAN", "program": "dft", "known_error": "In our tests on 21 metals, its reflectance near 633 nm missed the measured one by 4 percentage points in the median, but by 19 to 28 in copper, TiN and AuAl₂, and in an earlier test by 38 in VN."}, "notes": ["The spectrum is that of independent particles, without local fields or spin–orbit coupling. The free electrons' damping isn't calculated, but taken as 0.1 eV. The transitions between bands are smeared by 0.1 eV, and their lifetimes, which would smooth peaks and dips, are left out.", "A reflectance is a flat surface's at normal incidence, and the colour is that of its mirror reflection in daylight. They and ε are means over polarisations. The film is free-standing and has that mean ε, and the sunlight is AM1.5G. The sphere is far smaller than the wavelength, and a value for a range is a mean over photon energy. The dip is the lowest clear local minimum from 390 to 750 nm, and its place is only rough.", "The lowest plasmon is taken as the first energy at which ε₁ rises through zero with an ε₂ under 2, or under 5 if that zero is sharp. The strongest peak of energy loss can lie far higher. Over 8 eV ε₁ often grazes zero, so the plasmon can be many eV wide, and another zero could have counted. Its energy hasn't been tested against measurement."], "values": {"unscreened_plasma_energy_of_free_electrons_eV": 3.92, "least_unscreened_plasma_energy_over_polarisations_eV": 3.74, "polarisation_of_plasmon_and_onset": "along c", "lowest_plasmon_eV": 14.41, "interband_onset_eV": null, "reflectance_percent": {"450 nm": 56, "550 nm": 56, "633 nm": 56, "650 nm": 55}, "permittivity_at_633_nm": {"ε1": 5.1, "ε2": 28}, "dip_in_reflectance": {"wavelength_nm": 740, "reflectance_percent": 52}, "interband_ε2": {"0.5 eV": 72, "0.75 eV": 42, "1 eV": 33, "1.25 eV": 26, "1.5 eV": 20, "2 eV": 28, "3 eV": 19, "5 eV": 7.9}, "colour_CIELAB": {"L*": 80, "a*": 1, "b*": 1, "C*": 1}, "sunlight_absorbed_by_an_opaque_piece_percent": 41, "daylight_through_a_10_nm_film_percent": 18, "width_of_hyperbolic_range_eV": 0.0, "absorption_of_a_small_sphere_in_water_um2_per_um3": {"400 to 700 nm": 11, "700 to 1350 nm": 5.2}, "mean_interband_ε2_from_800_to_2500_nm": 36}, "structure": {"cell": {"a": 5.527, "c": 9.169}, "sites": [["Y", "4f", "1/3", "2/3", 0.0673], ["Al", "2a", 0, 0, 0], ["Al", "6h", 0.8298, 0.6596, 0.25]], "relaxed_in": "r²SCAN", "starting_structure": "a calculated one from the Alexandria database"}, "ground_state": {"method": "r²SCAN", "program": "dft", "energy_above_hull_meV_per_atom": 16, "magnetic_order": "none"}, "notes_on_the_results": {"notes": ["The free electrons' plasma energy is 3.92 eV (3.7 across c and 4.3 along c). The plasmon is given for light polarised along c, where the crystal conducts best. That polarisation's ε₁ first rises through zero at 1.78 eV, but with an ε₂ of 18 that is too damped to count as a plasmon. The lowest zero that is sharp, or has little loss, is the plasmon at 14.41 eV.", "Up to 8 eV, the mean ε₂ of the transitions between bands has a local peak of 28 at 2.0 eV. For light polarised along c, the ε₂ of the transitions between bands is already over 1 at 0.3 eV, the lowest energy that is looked at, so no onset is given. A clear window, in which it stays under 1 just above the plasmon, is looked for only where the plasmon lies under 5 eV.", "At 633 nm, depending on the polarisation, it reflects 59% across c and 52% along c, a contrast of 7 points.", "The absorption of a small sphere of it in water has no strong, clear peak between 0.5 and 5 eV, but rises to 60 μm² per μm³ by 5 eV. The sphere's plasmon needs ε₁ near −3.5 and a small ε₂.", "From 0.95 eV to 1.78 eV, ε₁ is negative for one polarisation and positive for another, and that is the widest of several such stretches. But to count as hyperbolic it has to be larger in size than ε₂ in both, and no such range is 0.05 eV wide. Within that stretch it comes nearest at 1.50 eV, where ε is 8.4 + 20i across c and −8.8 + 20i along c.", "The remaining notes are on the crystal's structure and ground state.", "The crystal lies 16 meV per atom above another structure of this formula, one from the Materials Project in space group Fd-3m."]}, "run_times": {"this_property": ["r²SCAN single point with independent-particle optics (12 atoms, 320 k-points, 126 bands, k·p interpolation between the k-points): 61 s on 4 vCPUs (AMD EPYC)."]}}